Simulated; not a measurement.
{"formula": "NpPuO6Br2", "space_group": "C2/m", "property": "magnetic ground state among collinear orders", "method": {"name": "r²SCAN+U (U = 1 eV on Np and 1 eV on Pu)", "program": "dft", "known_error": "Our tests don't give its error for the magnetic order of a compound of Np or Pu, and it can choose the wrong order, or give one to a crystal that really has none."}, "notes": ["The moments are spins alone, and a site's is that within a sphere whose radius is about 0.4 of its atom's shortest bond.", "A label such as O1 counts that element's sites, in the structure's order.", "The values with spin–orbit coupling rest on a further run, with no atom moved and the spins started along c. All the others leave it out. A small change in an actinide's spin doesn't show that the coupling matters little.", "The polarisation is averaged over about 0.1 eV.", "The moments on plutonium are the spins alone, without the orbital moment, which opposes the spin and is usually as large or larger. The real moments on plutonium, and their order, may be quite different, or they may vanish."], "caution": "Some of these results are doubtful; see the notes after them.", "values": {"magnetic_order": "ferrimagnetic", "kind_of_order_is_decided_in_this_method": false, "net_moment_μB_per_formula_unit": 0.17, "magnetisation_T": 0.009, "site_moments_μB": {"Np": [0.28, 0.03], "Pu": [1.61, -1.61], "O1": [0.11, -0.11]}, "spin_polarisation_at_fermi_level_percent": 62, "with_spin_orbit": {"sizes_of_spin_moments_μB": {"Np": {"from": 0.05, "to": 0.21}, "Pu": 1.46}, "net_spin_moment_μB_per_formula_unit": 0.08}, "without_it_on_the_same_k_points": {"sizes_of_spin_moments_μB": {"Np": {"from": 0.07, "to": 0.31}, "Pu": 1.61}, "net_spin_moment_μB_per_formula_unit": 0.2}, "list_of_orders": [{"order": "the ground state's order (spins opposed in none of the Pu–Pu pairs at 5.72 Å, none at 6.15 Å and all at 6.67 Å)", "energy_meV_per_magnetic_atom": -0.1}, {"order": "parallel spins", "energy_meV_per_magnetic_atom": 0}, {"order": "spins opposed in all of the Pu–Pu pairs at 5.72 Å, all at 6.15 Å and half at 6.67 Å", "energy_meV_per_magnetic_atom": 0.1}, {"order": "spins opposed in all of the Pu–Pu pairs at 5.72 Å, none at 6.15 Å and half at 6.67 Å", "energy_meV_per_magnetic_atom": 0.4}]}, "structure": {"cell": {"a": 12.09, "b": 5.695, "c": 6.165, "beta": 90.66}, "sites": [["Np", "2a", 0, 0, 0], ["Pu", "2d", 0, 0.5, 0.5], ["Br", "4i", 0.2446, 0, 1.001], ["O", "4i", 0.3575, 0, 0.5059], ["O", "8j", 0.0006, 0.2299, 0.2172]], "relaxed_in": "r²SCAN+U (U = 1 eV on Np and 1 eV on Pu)", "starting_structure": "a calculated one from the Alexandria database"}, "ground_state": {"method": "r²SCAN+U", "program": "dft", "energy_above_hull_meV_per_atom": 141}, "notes_on_the_results": {"notes": ["By their coarse meshes of k-points, the list's energies can be several meV off.", "Started from a learned potential's guess instead, DFT relaxes the crystal into another form, with space group P-1 and 21.16 Å³ per atom, which is 11 meV per atom lower, and which the energy above the hull doesn't count. That form is ferrimagnetic, with moments of up to 1.62 μB within atomic spheres.", "The magnetic order is undecided, since the lowest states are too close to rank with confidence. One of them has a net moment of 2.2 μB per formula unit, and the values are for another. Spins are parallel out to 6.17 Å, and opposed in all of the Pu–Pu pairs at 6.68 Å and in none at 8.39 Å.", "This is the lowest state found from seven collinear starts. The list's distances and energies, per Pu, are from rougher runs with fewer k-points, on the structure relaxed from parallel spins. With the two compared states relaxed and with the full k-points, this state lies 2.2 meV per Pu below parallel spins. The list leaves out further states, from +0.4 up.", "In its magnetic order, a distortion shifts atoms by up to 0.03 Å, which is averaged out in the structure that is given.", "The electrons with a U may settle in several states, and this is the lowest that a search found in this cell. An order of f orbitals can distort a crystal far more here than it really does.", "The crystal comes out as a metal with its U, which suits insulators: a U favours moments, and an order of charges or orbitals that would open a gap can be missed."]}}